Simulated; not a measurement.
{"formula": "Pb3Si2B6O16", "space_group": "P-1", "property": "spin–orbit splittings at the band edges", "method": {"name": "r²SCAN with spin–orbit coupling", "program": "dft", "known_error": "In our tests on 11 semiconductors with no atom heavier than tellurium, r²SCAN's split-off energies were typically 5% under the measured ones (in Carrier and Wei, arXiv:cond-mat/0403409), while its gaps are usually too narrow, and its spin splittings have had only one test against measurement (Sakano et al., arXiv:1205.3005)."}, "notes": ["The bands, and so the gap, were made self-consistent with spin–orbit coupling, with no atom moved.", "The crystal has an inversion, which with time reversal keeps every level twofold, so no band's spins are split.", "Coordinates of k are in the reciprocal axes of the conventional cell.", "The remaining notes are on the crystal's structure and ground state.", "The gap in r²SCAN is typically 20 to 30% too narrow, by our tests.", "With spin–orbit coupling a gap in r²SCAN is usually too narrow, so it needn't be nearer the real one than the gap without."], "values": {"r²SCAN_gap_without_the_coupling_eV": 4.46, "r²SCAN_gap_with_the_coupling_eV": 3.95, "valence_top_at": "near k = (−0.04, 0.46, 0.21)", "conduction_bottom_at": "zone-boundary point k = (0, 0.5, 0.5)", "valence_spin_splitting_meV": 0, "valence_spin_splitting_coefficient_α_eV_Å": 0, "conduction_spin_splitting_meV": 0, "conduction_spin_splitting_coefficient_α_eV_Å": 0}, "structure": {"cell": {"a": 4.968, "b": 7.397, "c": 8.394, "alpha": 77.52, "beta": 77.97, "gamma": 88.74}, "sites": [["Pb", "1a", 0, 0, 0], ["Pb", "2i", 0.0804, 0.582, 0.7551], ["Si", "2i", 0.2851, 0.1853, 0.5566], ["B", "2i", 0.2835, 0.7483, 0.3035], ["B", "2i", 0.4681, 0.0859, 0.2508], ["B", "2i", 0.4706, 0.3104, 0.9686], ["O", "2i", 0.0121, 0.2938, 0.6232], ["O", "2i", 0.1946, 0.3309, 0.9884], ["O", "2i", 0.2794, 0.1789, 0.3652], ["O", "2i", 0.2894, 0.9812, 0.678], ["O", "2i", 0.3351, 0.9373, 0.2056], ["O", "2i", 0.3549, 0.6192, 0.1849], ["O", "2i", 0.4074, 0.7774, 0.9033], ["O", "2i", 0.4417, 0.7047, 0.4341]], "relaxed_in": "r²SCAN", "starting_structure": "a guess, made by putting other elements into another crystal's structure, and relaxing or resizing it with learned potentials"}, "ground_state": {"method": "r²SCAN", "program": "dft", "energy_above_hull_meV_per_atom": 2, "magnetic_order": "none"}, "notes_on_the_results": {"notes": ["Without the coupling, neither edge is a threefold level that lies clear of the other bands, so no split-off energy is given."]}, "run_times": {"this_property": ["r²SCAN+SOC single point with band energies (27 atoms, 36 k-points, with a search for the band edges over many further k-points): 30 s on 16 vCPUs (Intel Xeon)."]}}